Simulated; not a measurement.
{"formula": "Ca3PdPt", "space_group": "P2_1/c", "property": "orbital make-up of the electronic states", "method": {"name": "r²SCAN, with Löwdin's projections of the states", "program": "our DFT code", "known_error": "In our tests on 61 crystals, our DFT code and VASP agreed within 0.05 eV on a centre and 1 point on a share nine times in ten, but another choice of orbitals often changes a share by 10 to 60% of itself, and typically moves a centre by 0.1 eV, or by 0.3 for an early metal's d and 0.7 for a metal's p."}, "notes": ["Our DFT code projects the states on free atoms' orbitals, made orthogonal by Löwdin's method, and our own script averages over energy, so counts and shares are approximate.", "A shell's centre is the mean energy of the middle 80% of its filled states, over all its element's atoms, and its marks are the means around their 10% and 90% points. Its count includes its share of the bonds, so a formally empty shell has one too.", "Energies are from the Fermi level, and states are counted down to −12 eV. A shell may have gaps between its marks, so its centre is a mean and needn't be a level. Weight in a distant band can pull a mark far out, and the centre too.", "Densities of states are of both spins, and are converged to about 5%, except beside narrow peaks and in dips. Those at the Fermi level are averaged over about 0.1 eV, so beside a steep edge they take in its tail.", "The empty d shell of Ca is projected on for the shares, and not for the counts.", "The d shell of Ca is wide enough to take in part of the neighbours' states, so its weight at the Fermi level can be too high.", "These states are calculated without spin–orbit coupling, which would split Pt 5d."], "caution": "Some of these results are doubtful; see the notes after them.", "structure": {"cell": {"a": 8.938, "b": 7.473, "c": 8.222, "beta": 107.02}, "sites": [["Ca", "4e", 0.0548, -0.0004, 0.2126], ["Ca", "4e", 0.2864, 0.155, 0.6093], ["Ca", "4e", 0.3511, 0.6914, 0.4899], ["Pd", "4e", 0.4152, 0.0353, 0.3246], ["Pt", "4e", 0.0602, 0.6736, 0.0265]], "relaxed_in": "r²SCAN", "starting_structure": "a calculated one from the Alexandria database"}, "values": {"filled_shells": {"Pd 4d": {"electrons_per_atom": 9.7, "centre_eV": -2.74, "lower_mark_eV": -3.3, "upper_mark_eV": -2.2}, "Pt 5d": {"electrons_per_atom": 9.5, "centre_eV": -2.93, "lower_mark_eV": -3.7, "upper_mark_eV": -2.0}}, "states_at_the_fermi_level_per_eV_per_atom": 0.37, "mean_states_per_eV_per_atom_in_ranges_from_the_fermi_level": {"−1.5 to 0 eV": 0.35, "−0.3 to 0 eV": 0.39, "0 to 0.3 eV": 0.35, "0 to 1.5 eV": 0.62}, "shares_at_the_fermi_level_percent": {"Ca 3d": 45, "Pt 5d": 5, "Pd 4d": 4, "the rest": 46}, "states_at_the_fermi_level_per_eV_per_atom_of_its_element": {"Ca 3d": 0.27, "Pd 4d": 0.075, "Pt 5d": 0.09}}, "ground_state": {"method": "r²SCAN", "program": "our DFT code", "energy_above_hull_meV_per_atom": 35, "magnetic_order": "none"}, "notes_on_the_results": {"notes": ["Within 1.5 eV of the Fermi level the density of states, per eV and atom and averaged over about 0.1 eV, is highest (0.91) at +1.45 eV. Within 1.5 eV of the Fermi level it is lowest (0.22) at −1.10 eV.", "The rest of the states lies in shells that aren't named, such as most elements' outer s, or in no orbital, as between the atoms. At the Fermi level it is so large that the named shells are a poor description. Most metals' empty p shells aren't projected on, so their neighbours' counts and shares take in part of that weight."]}, "run_times": {"this_property": ["Our DFT code, r²SCAN single point with density of states, 2 runs (20 atoms, 100 k-points, 648-point k-mesh for the density of states): 76 s to 2.5 min each on 16 vCPUs.", "Of these, the runs added for the analysis of the shells (methods run: r²SCAN) used 20 vCPU-minutes.", "Of these, the runs added for the analysis of the Fermi level (methods run: r²SCAN) used 39 vCPU-minutes.", "A calculation may also rest on runs that weren't added for it."]}}